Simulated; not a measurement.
{"series": "Co in the voids of amorphous Ti–Si–N with 43 to 50% N", "what_changes": "the share of Si", "about": "These values are gathered from the members' own records, and the series may have further members that aren't given here. A pair of members is compared in the methods that have both. The methods disagree on it if two put it in opposite orders, each by more than any stated margin, and it's otherwise too close to tell if one is within that margin. Signs are counted likewise. A percentage is null where the mean size is within the margin. Agreement between methods doesn't show that they're right.", "quantities": [{"quantity": "the mean solution energy of an extra atom that was put into a void, against its element, in eV", "methods_and_checks": ["Plane-wave PAW DFT, on paths that a learned potential proposed, in cells of 100 to 120 atoms that learned potentials quenched. The other methods are single points on them, and PBEsol's and RPBE's are scaled to their own volumes. This missed its check. It rests on three loose measurements of Cu's activation energy, with a mark of 25% on average. The last probably includes the energy of solution, and our mean top over the element is 58% under it. We found no value that we could use for amorphous Ta–N, Ta–Si–N, Ti–Si–N, W–N or a carbide. In 32 scored cases in metallic glasses the same barrier was on average 53% off, and too low in all. So these single hops' barriers and rates shouldn't be taken for those of long-range diffusion. No solution energy was checked. Sites differ, so in nitrides and carbides a case's mean solution energy has a standard error of about 0.24 eV (34% of its typical size), and its mean barrier one of 0.23 eV (18%). In other hosts those are 0.16 eV (26%) and 0.18 eV (16%)."]}, {"quantity": "the mean barrier of the lowest single hop that was found from where it came to rest, in eV", "methods_and_checks": ["Plane-wave PAW DFT, on paths that a learned potential proposed, in cells of 100 to 120 atoms that learned potentials quenched. The other methods are single points on them, and PBEsol's and RPBE's are scaled to their own volumes. This missed its check. It rests on three loose measurements of Cu's activation energy, with a mark of 25% on average. The last probably includes the energy of solution, and our mean top over the element is 58% under it. We found no value that we could use for amorphous Ta–N, Ta–Si–N, Ti–Si–N, W–N or a carbide. In 32 scored cases in metallic glasses the same barrier was on average 53% off, and too low in all. So these single hops' barriers and rates shouldn't be taken for those of long-range diffusion. No solution energy was checked. Sites differ, so in nitrides and carbides a case's mean solution energy has a standard error of about 0.24 eV (34% of its typical size), and its mean barrier one of 0.23 eV (18%). In other hosts those are 0.16 eV (26%) and 0.18 eV (16%)."]}, {"quantity": "the mean energy at that hop's top, against the guest's element, in eV", "methods_and_checks": ["Plane-wave PAW DFT, on paths that a learned potential proposed, in cells of 100 to 120 atoms that learned potentials quenched. The other methods are single points on them, and PBEsol's and RPBE's are scaled to their own volumes. This missed its check. It rests on three loose measurements of Cu's activation energy, with a mark of 25% on average. The last probably includes the energy of solution, and our mean top over the element is 58% under it. We found no value that we could use for amorphous Ta–N, Ta–Si–N, Ti–Si–N, W–N or a carbide. In 32 scored cases in metallic glasses the same barrier was on average 53% off, and too low in all. So these single hops' barriers and rates shouldn't be taken for those of long-range diffusion. No solution energy was checked. Sites differ, so in nitrides and carbides a case's mean solution energy has a standard error of about 0.24 eV (34% of its typical size), and its mean barrier one of 0.23 eV (18%). In other hosts those are 0.16 eV (26%) and 0.18 eV (16%)."], "members": [{"member": "amorphous TiN"}, {"member": "amorphous Ti₄₂Si₈N₅₀"}, {"member": "amorphous Ti₃₅Si₂₂N₄₃"}]}]}